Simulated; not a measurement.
{"formula": "NdRu2B2", "space_group": "Fddd", "property": "plasma frequency and Fermi velocity", "method": {"name": "r²SCAN", "program": "Our DFT code and BoltzTraP2 26.3.1", "known_error": "In our tests on 28 metals, its plasma frequencies missed the measured ones by 13% in the median and were mostly too high, most of all in the magnets Fe and FeSn, at 1.7 and 2.6 times the measured."}, "notes": ["BoltzTraP2 interpolated the bands from 636 irreducible k-points. The sums over the Fermi surface are at 300 K, without spin–orbit coupling. The plasma frequency is Drude's, unscreened. All electrons are taken to have one mean free path λ, which isn't calculated. Correlations that make electrons heavier are left out.", "The remaining notes are on the crystal's structure and ground state.", "Nd is calculated as trivalent, with its 4f electrons held in the core, so their moment and levels are left out. Its PAW file is pslibrary's, regenerated with an added f projector that was set by agreement with VASP."], "structure": {"origin_choice": 2, "cell": {"a": 6.514, "b": 9.114, "c": 9.968}, "sites": [["Nd", "8a", 0.125, 0.125, 0.125], ["Ru", "16g", 0.125, 0.125, 0.4883], ["B", "16f", 0.125, 0.4428, 0.125]], "relaxed_in": "r²SCAN", "starting_structure": "a calculated one from the Materials Project"}, "values": {"plasma_frequency_eV": 2.87, "rms_fermi_velocity_1e5_m_per_s": 3.48, "resistivity_times_mean_free_path_1e-16_ohm_m2": 23.4, "lowest_plasma_frequency_eV": 2.08, "highest_plasma_frequency_eV": 3.29, "resistivity_times_mean_free_path_along_best_axis_1e-16_ohm_m2": 19.7, "resistivity_times_mean_free_path_along_worst_axis_1e-16_ohm_m2": 33.8}, "ground_state": {"method": "r²SCAN", "program": "our DFT code", "energy_above_hull_meV_per_atom": 0, "magnetic_order_without_4f_moments": "none"}, "notes_on_the_results": {"notes": ["The plasma frequency is 3.29 eV along b, 3.09 along c and 2.08 along a, with a root mean square of 2.87. On their own k-mesh, these sums have 0.38 states per eV and atom at the Fermi level.", "The resistivity times λ is 19.7 × 10⁻¹⁶ Ω m² along b, 20.9 along c and 33.8 along a, with a harmonic mean of 23.4."]}, "run_times": {"this_property": ["Our DFT code, r²SCAN single point with band energies, 5 runs (10 atoms, 7×7×7 k-mesh): from 8 s (bands at 99 k-points) to 18 s (bands at 636 k-points) on 16 vCPUs (AMD EPYC), summing to 64 s.", "BoltzTraP2, band interpolation and Boltzmann transport, 3 runs (10 atoms, 7 bands): from 4 s (99 irreducible k-points) to 5 s (636 irreducible k-points) on 4 vCPUs (Intel Xeon), summing to 13 s.", "Together these used 18 vCPU-minutes."]}}